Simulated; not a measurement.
{"formula": "Mg6PdPt", "space_group": "R-3m", "property": "relaxed structure and formation energy", "method": {"name": "r²SCAN", "program": "dft", "known_error": "On alloys and other crystals with few anions or none in our tests, it missed measured formation enthalpies by 0.05 eV per atom and volumes by 1.5% on average. Its competing phases and elements may have used any of our builds. Put on one zero, their energies agreed within 0.13 meV per atom in nine of ten, but about one magnetic run in fifty ended in another state."}, "notes": ["A learned potential took the relaxation's first steps, and DFT finished it. No distortion of lower symmetry was looked for, except any that an order of spins or orbitals brings, so the crystal may be unstable against one.", "The values with spin–orbit coupling rest on a further run, with no atom moved. All the others leave it out.", "The hull is built from a list of measured and predicted phases of these elements, in the same method. Most of those were relaxed by a learned potential and then loosely by DFT, which in a few left the potential's cell as it was.", "In our tests the cohesive energies of 22 transition metals missed by 0.4 eV per atom on average, and a compound carries its elements' errors in proportion.", "The states at the Fermi level are averaged over about 0.1 eV.", "A label such as Mg1 counts that element's sites, in the structure's order.", "The formation energy is relative to hcp Mg, fcc Pd (ferromagnetic in r²SCAN, unlike the real metal; the moments lower that metal by about 10 meV per Pd atom) and fcc Pt.", "Our list of phases has no other structure of this formula, so none was compared."], "values": {"formation_energy_eV_per_atom": -0.448, "energy_above_hull_meV_per_atom": 72, "cohesive_energy_eV_per_atom": 2.95, "band_gap_eV": 0.0, "states_at_fermi_level_per_eV_per_atom": 0.34, "unenhanced_sommerfeld_coefficient_mJ_per_K2_per_mol_of_atoms": 0.81, "density_g_per_cm3": 5.26, "volume_Å3_per_atom": 17.65, "magnetic_order": "none", "formation_energy_with_spin_orbit_eV_per_atom": -0.438, "band_gap_with_spin_orbit_eV": 0.0, "states_at_fermi_level_with_spin_orbit_per_eV_per_atom": 0.34, "dimensions_of_bonding": 3, "is_polar": false, "nearest_neighbours_Å": {"Mg–Mg": 2.81, "Mg–Pt": 2.83, "Mg–Pd": 2.84}, "neighbours": {"Mg1": "10 Mg (4 at 2.81 to 2.84 and 6 at 3.27 to 3.28 Å), 3 Pt at 2.84 Å and 1 Pd at 2.85 Å", "Mg2": "8 Mg (1 at 2.81, 6 at 2.84 and 1 at 2.87 Å), 3 Pt at 3.27 Å and 3 Pd at 3.29 Å", "Mg3": "1 Pt at 2.83 Å, 10 Mg (4 at 2.84 to 2.87 and 6 at 3.28 to 3.29 Å) and 3 Pd at 2.84 Å", "Pd": "14 Mg (6 at 2.84, 2 at 2.85 and 6 at 3.29 Å)", "Pt": "14 Mg (2 at 2.83, 6 at 2.84 and 6 at 3.27 Å)"}, "lowest_mixture_of_other_formulas": [{"formula": "Mg3Pt", "space_group": "P6_3cm", "share_of_atoms": 0.5, "formation_energy_eV_per_atom": -0.62, "structure_is_from": "the Materials Project"}, {"formula": "Mg5Pd2", "space_group": "P6_3/mmc", "share_of_atoms": 0.257, "formation_energy_eV_per_atom": -0.468, "structure_is_from": "the Materials Project"}, {"formula": "Mg26Pd7", "space_group": "Fm-3", "share_of_atoms": 0.243, "formation_energy_eV_per_atom": -0.366, "structure_is_by_analogy": true}], "energy_above_that_mixture_meV_per_atom": 72}, "structure": {"cell": {"a": 4.639, "c": 22.734}, "sites": [["Mg", "6c", 0, 0, 0.1256], ["Mg", "6c", 0, 0, 0.2493], ["Mg", "6c", 0, 0, 0.3755], ["Pd", "3a", 0, 0, 0], ["Pt", "3b", 0, 0, 0.5]], "relaxed_in": "r²SCAN", "before_relaxation": {"source": "a calculated one from the Alexandria database", "space_group": "R-3m", "cell": {"a": 4.664, "c": 22.952}, "sites": [["Mg", "6c", 0, 0, 0.1255], ["Mg", "6c", 0, 0, 0.2493], ["Mg", "6c", 0, 0, 0.3758], ["Pd", "3a", 0, 0, 0], ["Pt", "3b", 0, 0, 0.5]]}}, "notes_on_the_results": {"notes": ["No moments survive from a start with parallel spins."]}, "run_times": {"relaxation_and_ground_state": ["The learned potential PET-MAD, first guess at the structure, which DFT may not use (8 atoms): 10 s on 4 vCPUs (AMD EPYC).", "r²SCAN single point, 4 runs (8 atoms): from 12 s (64 k-points, spin-polarised) to 28 s (784 k-points) on 4 vCPUs (Intel Xeon), summing to 79 s.", "r²SCAN relaxation (8 atoms, 256 k-points, 4 steps): 22 s on 4 vCPUs (Intel Xeon).", "r²SCAN single point with band energies (8 atoms, 392 k-points, bands at 154 k-points): 5 s on 16 vCPUs (AMD EPYC).", "r²SCAN single point with density of states (8 atoms, 196 k-points, 1,568-point k-mesh for the density of states): 12 s on 4 vCPUs (Intel Xeon).", "r²SCAN+SOC single point with density of states (8 atoms, 196 k-points, 1,568-point k-mesh for the density of states): 9 s on 16 vCPUs (AMD EPYC).", "Together these used 12 vCPU-minutes."]}}